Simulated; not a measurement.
{"material": "Cu(111) on Mo₂N(001) (anti-anatase structure)", "family": "metal films on conducting carbides and nitrides", "design": {"metal": "Cu(111)", "substrate": "Mo2N(001)"}, "interface": "Cu(111) on Mo₂N(001) (anti-anatase structure)", "metal_structure": "fcc", "model": "A clean film on a clean face, at 0 K. It is strained to a common cell with at least six of its atoms to a layer, and never to a smaller one or a multiple of that, even where the two lattices match, so it usually meets the face at many different sites. The work of adhesion is the work to part them, or twice the metal's surface energy if that is less. The contact angle follows from it by the Young–Dupré equation.", "method": "r²SCAN+rVV10 with PAW at 450 eV, in the DFT code. The learned potential PET-MAD searched for the face's reconstruction and the film's placing, and DFT relaxed the lowest that it found, with the ceramic's lower half held and the film's outer layers rigid. There is no dipole correction. Each material's crystal and surface energy, and an insulator's band edges, were calculated once beforehand, and aren't among this design's timed runs.", "check_against_measurements": {"summary": "The work of adhesion was compared with published wetting, mostly read at second hand (Samsonov 1980, Xiao 1996, Nicholas 1998, Frage 2002, and others). Nearly all is of liquid drops, whose works were divided by 0.78, the median ratio of the liquids' measured tensions to the calculated surface energies. Only six pairs on these crystals were scored, too few for a verdict. Changes between Ag, Cu, Co and Ni on TiN were 0.89 J/m² off, against 1.68 for predicting none. The one change of substrate was 2.7 J/m² off, against a single doubtful angle for Co on ZrN, so the least change is supported only for a change of metal. On TiN and TiC, Ag, Cu, Co and Sn came out 0.5 to 1.2 J/m² too high. Pairs that reacted in the laboratory or were disputed were left out, though some are allowed here, such as Co on TiC. The angle was not scored, and the height is unchecked. Those six are all on the rock salt structure. Two that were found later, Cu on Mo₂C and Ag on Ti₂SnC, were missed by 0.1 and 0.2 J/m². The second was calculated to wet fully, so its value is just twice silver's surface energy. The other structures are unchecked, as are films of Sb, Bi and compounds.", "properties": {"work of adhesion": {"bar": "missed, with an error in a change of 1.30 J/m² where at most 0.45 was allowed, on 4 independent changes where 8 were needed", "least_change_taken_as_resolved": "1.5 J/m²"}}}, "work_of_adhesion_J_per_m2": 3.0, "work_to_part_J_per_m2": 3.0, "work_to_part_before_sides_relax_J_per_m2": 3.34, "work_to_part_by_PET_MAD_J_per_m2": 2.47, "given_back_as_sides_relax_J_per_m2": {"film": 0.13, "ceramic": 0.2}, "contact_angle_degrees": 52, "metal_surface_energy_J_per_m2": 1.85, "ceramic_surface_energy_mean_of_both_faces_J_per_m2": 2.3, "first_layer_above_highest_ceramic_atom_angstrom": 2.26, "first_layer_to_nearest_ceramic_atom": {"Cu–Mo": {"least_angstrom": 2.55, "mean_angstrom": 2.69, "film_atoms": 10, "film_atoms_near_the_least": 10, "near_means_within_angstrom": 0.35}, "Cu–N": {"least_angstrom": 2.23, "mean_angstrom": 2.88, "film_atoms": 10, "film_atoms_near_the_least": 2, "near_means_within_angstrom": 0.35}}, "in_the_top_angstrom_of_a_cell_of_the_bare_face": "1 N and 2 Mo", "area_angstrom2": 54.1, "film_principal_strains": [0.0122, -0.026], "angle_as_laid_between_film_shortest_in_plane_bond_and_face_shortest_repeat_degrees": 0.0, "k_mesh": [6, 2, 1], "crystals": ["Mo₂N is indexed in I41/amd, with a = 4.248 Å, c = 7.903 Å, as DFT relaxed it. It started from the Crystallography Open Database's entry 1541975, which PET-MAD relaxed first."], "structure_relaxed_by_PET_MAD": {"cell_angstrom": [[4.248, 0.0, 0.0], [0.0, 12.743, 0.0], [0.0, 0.0, 29.759]], "elements": ["Mo", "Mo", "Mo", "N", "N", "N", "Mo", "Mo", "Mo", "Mo", "Mo", "Mo", "N", "N", "N", "Mo", "Mo", "Mo", "Mo", "Mo", "Mo", "N", "N", "N", "Mo", "Mo", "Mo", "Mo", "Mo", "Mo", "N", "N", "N", "Mo", "Mo", "Mo", "Mo", "Mo", "Mo", "N", "N", "N", "Mo", "Mo", "Mo", "Mo", "Mo", "Mo", "N", "N", "N", "Mo", "Mo", "Mo", "Cu", "Cu", "Cu", "Cu", "Cu", "Cu", "Cu", "Cu", "Cu", "Cu", "Cu", "Cu", "Cu", "Cu", "Cu", "Cu", "Cu", "Cu", "Cu", "Cu", "Cu", "Cu", "Cu", "Cu", "Cu", "Cu", "Cu", "Cu", "Cu", "Cu", "Cu", "Cu", "Cu", "Cu", "Cu", "Cu", "Cu", "Cu", "Cu", "Cu"], "positions_angstrom": [[0.012, 0.001, 5.77], [0.012, 4.249, 5.77], [0.012, 8.496, 5.77], [4.247, 2.123, 5.5], [4.247, 6.371, 5.5], [4.247, 10.618, 5.5], [2.124, 2.125, 5.861], [2.124, 6.373, 5.861], [2.124, 10.621, 5.861], [2.127, 12.741, 7.546], [2.127, 4.246, 7.546], [2.127, 8.494, 7.546], [4.247, 12.742, 7.765], [4.247, 4.247, 7.765], [4.247, 8.495, 7.765], [4.241, 2.124, 7.66], [4.241, 6.371, 7.66], [4.241, 10.619, 7.66], [2.124, 2.124, 9.612], [2.124, 6.372, 9.612], [2.124, 10.619, 9.612], [2.124, 0.0, 9.722], [2.124, 4.248, 9.722], [2.124, 8.496, 9.722], [0.0, 0.0, 9.832], [0.0, 4.248, 9.832], [0.0, 8.496, 9.832], [0.005, 2.117, 11.494], [0.005, 6.368, 11.495], [0.005, 10.615, 11.501], [2.123, 2.165, 11.706], [2.122, 6.414, 11.706], [2.122, 10.661, 11.713], [2.144, 0.032, 11.779], [2.138, 4.284, 11.776], [2.143, 8.535, 11.778], [4.221, 0.023, 13.726], [4.238, 4.278, 13.738], [4.223, 8.534, 13.727], [0.006, 2.159, 13.561], [0.006, 6.402, 13.561], [-0.0, 10.652, 13.572], [2.144, 2.165, 13.841], [2.143, 6.401, 13.842], [2.153, 10.653, 13.861], [2.116, 12.829, 15.626], [2.137, 4.289, 15.653], [2.118, 8.483, 15.627], [-0.039, 0.036, 15.797], [-0.004, 4.278, 15.811], [-0.036, 8.52, 15.799], [4.343, 2.151, 15.633], [4.338, 6.405, 15.633], [4.408, 10.65, 15.665], [6.06, 9.413, 18.072], [3.944, 8.096, 17.926], [6.058, 11.86, 18.064], [3.909, 10.638, 18.211], [6.087, 14.52, 17.828], [3.943, 13.178, 17.926], [6.066, 17.006, 18.218], [3.938, 15.749, 18.113], [6.088, 19.496, 17.821], [3.939, 18.268, 18.111], [3.271, 9.331, 20.158], [5.388, 8.077, 20.068], [3.271, 11.946, 20.155], [5.408, 10.639, 20.178], [3.262, 14.44, 20.089], [5.389, 13.198, 20.07], [3.296, 17.011, 20.186], [5.403, 15.704, 20.159], [3.262, 19.579, 20.09], [5.403, 18.316, 20.154], [4.748, 9.365, 22.203], [2.624, 8.091, 22.203], [4.748, 11.914, 22.203], [2.624, 10.639, 22.203], [4.748, 14.462, 22.203], [2.624, 13.188, 22.203], [4.748, 17.011, 22.203], [2.624, 15.737, 22.203], [4.748, 19.56, 22.203], [2.624, 18.285, 22.203], [6.164, 9.365, 24.259], [4.04, 8.091, 24.259], [6.164, 11.914, 24.259], [4.04, 10.639, 24.259], [6.164, 14.462, 24.259], [4.04, 13.188, 24.259], [6.164, 17.011, 24.259], [4.04, 15.737, 24.259], [6.164, 19.56, 24.259], [4.04, 18.285, 24.259]]}, "structure_relaxed_by_DFT": {"cell_angstrom": [[4.248, 0.0, 0.0], [0.0, 12.743, 0.0], [0.0, 0.0, 29.759]], "elements": ["Mo", "Mo", "Mo", "N", "N", "N", "Mo", "Mo", "Mo", "Mo", "Mo", "Mo", "N", "N", "N", "Mo", "Mo", "Mo", "Mo", "Mo", "Mo", "N", "N", "N", "Mo", "Mo", "Mo", "Mo", "Mo", "Mo", "N", "N", "N", "Mo", "Mo", "Mo", "Mo", "Mo", "Mo", "N", "N", "N", "Mo", "Mo", "Mo", "Mo", "Mo", "Mo", "N", "N", "N", "Mo", "Mo", "Mo", "Cu", "Cu", "Cu", "Cu", "Cu", "Cu", "Cu", "Cu", "Cu", "Cu", "Cu", "Cu", "Cu", "Cu", "Cu", "Cu", "Cu", "Cu", "Cu", "Cu", "Cu", "Cu", "Cu", "Cu", "Cu", "Cu", "Cu", "Cu", "Cu", "Cu", "Cu", "Cu", "Cu", "Cu", "Cu", "Cu", "Cu", "Cu", "Cu", "Cu"], "positions_angstrom": [[0.012, 0.001, 5.77], [0.012, 4.249, 5.77], [0.012, 8.496, 5.77], [4.247, 2.123, 5.5], [4.247, 6.371, 5.5], [4.247, 10.618, 5.5], [2.124, 2.125, 5.861], [2.124, 6.373, 5.861], [2.124, 10.621, 5.861], [2.127, 12.741, 7.546], [2.127, 4.246, 7.546], [2.127, 8.494, 7.546], [4.247, 12.742, 7.765], [4.247, 4.247, 7.765], [4.247, 8.495, 7.765], [4.241, 2.124, 7.66], [4.241, 6.371, 7.66], [4.241, 10.619, 7.66], [2.124, 2.124, 9.612], [2.124, 6.372, 9.612], [2.124, 10.619, 9.612], [2.124, 0.0, 9.722], [2.124, 4.248, 9.722], [2.124, 8.496, 9.722], [0.0, 0.0, 9.832], [0.0, 4.248, 9.832], [0.0, 8.496, 9.832], [0.001, 2.128, 11.494], [0.001, 6.373, 11.494], [0.002, 10.622, 11.498], [2.124, 2.116, 11.72], [2.124, 6.368, 11.72], [2.124, 10.614, 11.727], [2.117, -0.008, 11.788], [2.115, 4.244, 11.784], [2.118, 8.496, 11.789], [4.242, -0.007, 13.66], [4.25, 4.245, 13.651], [4.241, 8.496, 13.659], [0.002, 2.12, 13.559], [0.002, 6.368, 13.559], [-0.002, 10.616, 13.566], [2.134, 2.126, 13.848], [2.134, 6.365, 13.849], [2.146, 10.617, 13.866], [2.108, 12.781, 15.59], [2.136, 4.248, 15.603], [2.106, 8.465, 15.589], [-0.036, -0.005, 15.727], [0.002, 4.247, 15.695], [-0.039, 8.498, 15.728], [4.29, 2.111, 15.64], [4.292, 6.383, 15.641], [4.361, 10.618, 15.671], [6.025, 9.409, 18.011], [3.902, 8.093, 17.898], [6.025, 11.866, 18.02], [3.879, 10.637, 18.176], [6.061, 14.517, 17.751], [3.902, 13.181, 17.904], [6.036, 17.009, 18.147], [3.906, 15.744, 18.086], [6.059, 19.498, 17.761], [3.905, 18.274, 18.094], [3.248, 9.334, 20.108], [5.368, 8.073, 20.009], [3.249, 11.94, 20.11], [5.39, 10.637, 20.121], [3.239, 14.442, 20.057], [5.368, 13.202, 20.013], [3.272, 17.008, 20.133], [5.384, 15.71, 20.099], [3.239, 19.577, 20.059], [5.384, 18.308, 20.101], [4.74, 9.363, 22.145], [2.616, 8.089, 22.145], [4.74, 11.912, 22.145], [2.616, 10.638, 22.145], [4.74, 14.461, 22.145], [2.616, 13.186, 22.145], [4.74, 17.009, 22.145], [2.616, 15.735, 22.145], [4.74, 19.558, 22.145], [2.616, 18.284, 22.145], [6.156, 9.363, 24.201], [4.032, 8.089, 24.201], [6.156, 11.912, 24.201], [4.032, 10.638, 24.201], [6.156, 14.461, 24.201], [4.032, 13.186, 24.201], [6.156, 17.009, 24.201], [4.032, 15.735, 24.201], [6.156, 19.558, 24.201], [4.032, 18.284, 24.201]]}, "run_times": ["search of a film's placings with PET-MAD (94 atoms): 54 s on 16 vCPUs (AMD EPYC).", "r²SCAN+rVV10 relaxation of a slab, 5 runs (40 to 94 atoms): 22 to 507 s each on 16 vCPUs (AMD EPYC, Intel Xeon)."]}